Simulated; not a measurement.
{"formula": "Eu2NiH6", "space_group": "I4/mmm", "property": "plasma frequency and Fermi velocity", "method": {"name": "r²SCAN", "program": "The DFT code and BoltzTraP2 26.3.1", "known_error": "In our tests on 28 metals, its plasma frequencies missed the measured ones by 13% in the median and were mostly too high, most of all in the magnets Fe and FeSn, at 1.7 and 2.6 times the measured."}, "notes": ["BoltzTraP2 interpolated the bands from 212 irreducible k-points. The sums over the Fermi surface are at 300 K, without spin–orbit coupling. The plasma frequency is Drude's, unscreened. All electrons are taken to have one mean free path λ, which isn't calculated. Correlations that make electrons heavier are left out.", "These are the figures of the magnetic order that is given, and can change much with that order.", "The remaining notes are on the crystal's structure and ground state.", "r²SCAN puts Eu's filled 4f levels too high, which narrows the gap of a compound of divalent Eu or closes it, and its volume can be 5% too small.", "r²SCAN can choose the wrong magnetic order in a metal."], "values": {"plasma_frequency_eV": 2.94, "rms_fermi_velocity_1e5_m_per_s": 2.51, "resistivity_times_mean_free_path_1e-16_ohm_m2": 22.9, "lowest_plasma_frequency_eV": 1.4, "highest_plasma_frequency_eV": 3.46, "resistivity_times_mean_free_path_along_best_axis_1e-16_ohm_m2": 17.9, "resistivity_times_mean_free_path_along_worst_axis_1e-16_ohm_m2": 50.5, "spin_polarisation_of_current_percent": -57}, "structure": {"cell": {"a": 3.641, "c": 13.509}, "sites": [["Eu", "4e", 0, 0, 0.3587], ["Ni", "2a", 0, 0, 0], ["H", "4c", 0, 0.5, 0], ["H", "4d", 0, 0.5, 0.25], ["H", "4e", 0, 0, 0.116]], "relaxed_in": "r²SCAN", "starting_structure": "a calculated one, made by putting other elements into a structure from the Materials Project or the Crystallography Open Database and relaxing it with the learned potential PET-OMat"}, "ground_state": {"method": "r²SCAN", "program": "dft", "energy_above_hull_meV_per_atom": 0, "magnetic_order": "ferromagnetic"}, "notes_on_the_results": {"notes": ["The plasma frequency is 3.46 eV in the ab plane and 1.40 along c, with a root mean square of 2.94.", "The resistivity times λ is 17.9 × 10⁻¹⁶ Ω m² in the ab plane and 50.5 along c, with a harmonic mean of 22.9.", "The mean plasma frequency is 1.36 eV for the majority spin and 2.60 eV for the minority spin, which add in squares. In these sums the two spins have 0.47 and 0.05 states per eV and atom, with root-mean-square velocities of 1.22 and 7.12 × 10⁵ m/s. With one relaxation time, the current's spin polarisation is 57%, in favour of the minority spin."]}, "run_times": {"this_property": ["r²SCAN single point with band energies, 3 runs (9 atoms, 1,024 k-points, spin-polarised): from 15 s (bands at 212 k-points) to 16 s (bands at 320 k-points) on 16 vCPUs (Intel Xeon), summing to 47 s.", "BoltzTraP2, band interpolation and Boltzmann transport, 2 runs (9 atoms, 18 bands): 21 s (87 irreducible k-points) and 21 s (212 irreducible k-points) on 4 vCPUs (AMD EPYC).", "Together these used 15 vCPU-minutes."]}}